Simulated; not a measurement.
{"formula": "La4AuTe2Se", "space_group": "P2/m", "property": "orbital make-up of the electronic states", "method": {"name": "r²SCAN+rVV10, with Löwdin's projections of the states", "program": "our DFT code", "known_error": "In our tests on 61 crystals, our DFT code and VASP agreed within 0.05 eV on a centre and 1 point on a share nine times in ten, but another choice of orbitals often changes a share by 10 to 60% of itself, and typically moves a centre by 0.1 eV, or by 0.3 for an early metal's d and 0.7 for a metal's p."}, "notes": ["Our DFT code projects the states on free atoms' orbitals, made orthogonal by Löwdin's method, and our own script averages over energy, so counts and shares are approximate.", "A shell's centre is the mean energy of the middle 80% of its filled states, over all its element's atoms, and its marks are the means around their 10% and 90% points. Its count includes its share of the bonds, so a formally empty shell has one too.", "Energies are from the Fermi level, and states are counted down to −12 eV, or −17 for La 5d, Te 5s, Te 5p and Se 4p. A shell may have gaps between its marks, so its centre is a mean and needn't be a level. Weight in a distant band can pull a mark far out, and the centre too.", "Densities of states are of both spins, and are converged to about 5%, except beside narrow peaks and in dips. Those at the Fermi level are averaged over about 0.1 eV, so beside a steep edge they take in its tail.", "The rest of the states lies in shells that aren't named, such as most elements' outer s, or in no orbital, as between the atoms. Most metals' empty p shells aren't projected on, so their neighbours' counts and shares take in part of that weight.", "The d shell of La is wide enough to take in part of the neighbours' states, so its weight in the filled states and at the Fermi level can be too high.", "The f shell of La is empty in the free atom, so its count is mixed in from other states, and its weight in the filled states and at the Fermi level depends much on the projection.", "These states are calculated without spin–orbit coupling, which would split Au 5d, Se 4p and Te 5p."], "structure": {"cell": {"a": 7.786, "b": 4.35, "c": 7.861, "beta": 108.88}, "sites": [["La", "2m", 0.2585, 0, 0.7668], ["La", "2n", 0.2372, 0.5, 0.2276], ["Au", "1a", 0, 0, 0], ["Te", "1f", 0, 0.5, 0.5], ["Te", "1g", 0.5, 0, 0.5], ["Se", "1e", 0.5, 0.5, 0]], "relaxed_in": "r²SCAN+rVV10", "starting_structure": "a calculated one from the Alexandria database"}, "values": {"filled_shells": {"La 5d": {"electrons_per_atom": 2.2, "centre_eV": -2.55, "lower_mark_eV": null, "upper_mark_eV": -0.2}, "La 4f": {"electrons_per_atom": 0.2, "centre_eV": -2.43, "lower_mark_eV": -4.8, "upper_mark_eV": -0.1}, "Au 5d": {"electrons_per_atom": 9.5, "centre_eV": -5.1, "lower_mark_eV": -5.3, "upper_mark_eV": -4.8}, "Te 5s": {"electrons_per_atom": 1.6, "centre_eV": -11.91, "lower_mark_eV": -12.0, "upper_mark_eV": -11.8}, "Te 5p": {"electrons_per_atom": 4.4, "centre_eV": -3.59, "lower_mark_eV": -4.7, "upper_mark_eV": -3.0}, "Se 4p": {"electrons_per_atom": 4.5, "centre_eV": -4.16, "lower_mark_eV": -4.8, "upper_mark_eV": -3.3}}, "states_at_the_fermi_level_per_eV_per_atom": 0.83, "mean_states_per_eV_per_atom_in_ranges_from_the_fermi_level": {"−1.5 to 0 eV": 0.42, "−0.3 to 0 eV": 0.74, "0 to 0.3 eV": 0.52, "0 to 1.5 eV": 0.99}, "shares_at_the_fermi_level_percent": {"La 5d": 71, "La 4f": 9, "Te 5p": 4, "Au 5d": 1, "Se 4p": 1, "the rest": 14}, "states_at_the_fermi_level_per_eV_per_atom_of_its_element": {"La 5d": 1.18, "La 4f": 0.14, "Au 5d": 0.068, "Te 5s": 0.007, "Te 5p": 0.14, "Se 4p": 0.049}}, "ground_state": {"method": "r²SCAN+rVV10", "program": "our DFT code", "energy_above_hull_meV_per_atom": 23, "magnetic_order": "none"}, "notes_on_the_results": {"notes": ["Part of La 5d lies far down, among the s bands, which pull its lower mark down to −7.0 eV, so that isn't given as a value.", "Within 1.5 eV of the Fermi level the density of states, per eV and atom and averaged over about 0.1 eV, is highest (3.13) at the upper end of that range. Unaveraged, it is under 0.002, as in a gap or a very light band, from about −2.52 to −0.97 eV."]}, "run_times": {"this_property": ["Our DFT code, r²SCAN+rVV10 single point with density of states (8 atoms, 200 k-points, 1,215-point k-mesh for the density of states): 43 s on 16 vCPUs (AMD EPYC)."]}}